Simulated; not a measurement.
{"formula": "SrLaCuGaO5", "space_group": "Cm", "property": "magnetic ground state among collinear orders", "method": {"name": "r²SCAN", "program": "dft", "known_error": "On insulators without a U in our tests, it told rightly whether a magnet has a net moment or is an antiferromagnet in 124 of 135, missed measured ordered moments by 0.4 μB on average, and gave an order to 9 of 22 that really have none. Its competing phases and elements may have used one too. Put on one zero, their energies agreed within 0.13 meV per atom in nine of ten, but about one magnetic run in fifty ended in another state."}, "notes": ["The moments are spins alone, and a site's is that within a sphere whose radius is about 0.4 of its atom's shortest bond."], "caution": "Some of these results are doubtful; see the notes after them.", "structure": {"cell": {"a": 7.674, "b": 16.535, "c": 5.326, "beta": 133.81}, "sites": [["Sr", "4b", 0, 0.1399, 0], ["La", "4b", 0.0341, 0.3531, 0.036], ["Cu", "4b", 0.0179, 0.2499, 0.5172], ["Ga", "2a", 0.0746, 0, 0.6159], ["Ga", "2a", 0.4412, 0, 0.475], ["O", "2a", 0.1321, 0, 0.0212], ["O", "2a", 0.3887, 0, 0.7805], ["O", "4b", 0.0595, 0.3998, 0.5238], ["O", "4b", 0.2655, 0.2452, 0.016], ["O", "4b", 0.2694, 0.2438, 0.5201], ["O", "4b", 0.444, 0.4015, 0.4168]], "relaxed_in": "r²SCAN", "starting_structure": "a calculated one from the Alexandria database"}, "values": {"magnetic_order": "antiferromagnetic", "kind_of_order_is_decided_in_this_method": true, "net_moment_μB_per_formula_unit": 0.0, "site_moments_μB": {"Cu": [0.5, -0.5]}, "list_of_orders": [{"order": "the ground state's order (spins opposed in all of the Cu–Cu pairs at 3.83 Å, none at 5.31 Å and all at 8.29 Å)", "energy_meV_per_magnetic_atom": -81}, {"order": "spins opposed in all of the Cu–Cu pairs at 3.83 Å, none at 5.31 Å and none at 8.29 Å", "energy_meV_per_magnetic_atom": -81}, {"order": "spins opposed in half of the Cu–Cu pairs at 3.83 Å, all at 5.31 Å and all at 8.29 Å", "energy_meV_per_magnetic_atom": -18.3}, {"order": "spins opposed in half of the Cu–Cu pairs at 3.83 Å, all at 5.31 Å and none at 8.29 Å", "energy_meV_per_magnetic_atom": -18.3}, {"order": "no moments", "energy_meV_per_magnetic_atom": 0}]}, "ground_state": {"method": "r²SCAN", "program": "dft", "energy_above_hull_meV_per_atom": 10}, "notes_on_the_results": {"notes": ["By their coarse meshes of k-points, the list's energies can be several meV off.", "Spins are opposed in all of the Cu–Cu pairs at 3.84 Å and in none at 5.33 Å. The spins form alternating (110) layers, 2.6 Å apart. The pairs that O bridges at over 140° are Cu–O–Cu at 3.84 Å (174 to 175°), all opposed.", "This is the lowest state found from 15 collinear starts. The list's distances and energies, per Cu, are from rougher runs with fewer k-points, on the structure relaxed from parallel spins. With the two compared states relaxed and with the full k-points, this state lies 86 meV per Cu below the state without moments. The list leaves out further states, from −15.7 up. In the list, the state at 0 is a metal.", "Without a U, the gap in r²SCAN of a compound with moments on an open d shell can be several times too narrow."]}}